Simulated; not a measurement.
{"formula": "Y2Pd9Sn", "space_group": "P4/mmm", "property": "optical response and colour of a metal", "method": {"name": "r²SCAN", "program": "dft", "known_error": "In our tests on 21 metals, its reflectance near 633 nm missed the measured one by 4 percentage points in the median, but by 19 to 28 in copper, TiN and AuAl₂, and in an earlier test by 38 in VN."}, "notes": ["The spectrum is that of independent particles, without local fields or spin–orbit coupling. The free electrons' damping isn't calculated, but taken as 0.1 eV. The transitions between bands are smeared by 0.1 eV, and their lifetimes, which would smooth peaks and dips, are left out.", "A reflectance is a flat surface's at normal incidence, and the colour is that of its mirror reflection in daylight. They and ε are means over polarisations. The film is free-standing and has that mean ε, and the sunlight is AM1.5G. The sphere is far smaller than the wavelength, and a value for a range is a mean over photon energy.", "The lowest plasmon is taken as the first energy at which ε₁ rises through zero with an ε₂ under 2, or under 5 if that zero is sharp."], "structure": {"cell": {"a": 4.08, "c": 12.105}, "sites": [["Y", "2g", 0, 0, 0.3308], ["Pd", "1c", 0.5, 0.5, 0], ["Pd", "2e", 0, 0.5, 0.5], ["Pd", "2h", 0.5, 0.5, 0.3289], ["Pd", "4i", 0, 0.5, 0.1589], ["Sn", "1a", 0, 0, 0]], "relaxed_in": "r²SCAN", "starting_structure": "a calculated one from the Alexandria database"}, "values": {"unscreened_plasma_energy_of_free_electrons_eV": 3.58, "least_unscreened_plasma_energy_over_polarisations_eV": 3.17, "polarisation_of_plasmon_and_onset": "across c", "lowest_plasmon_eV": null, "interband_onset_eV": null, "reflectance_percent": {"450 nm": 55, "550 nm": 53, "633 nm": 53, "650 nm": 53}, "permittivity_at_633_nm": {"ε1": 4.8, "ε2": 23}, "interband_ε2": {"0.5 eV": 44, "0.75 eV": 29, "1 eV": 22, "1.25 eV": 21, "1.5 eV": 26, "2 eV": 23, "3 eV": 17, "5 eV": 9.0}, "colour_CIELAB": {"L*": 78, "a*": 1, "b*": -2, "C*": 2}, "sunlight_absorbed_by_an_opaque_piece_percent": 45, "daylight_through_a_10_nm_film_percent": 20, "width_of_hyperbolic_range_eV": 0.0, "absorption_of_a_small_sphere_in_water_um2_per_um3": {"400 to 700 nm": 12, "700 to 1350 nm": 4.7}, "mean_interband_ε2_from_800_to_2500_nm": 27}, "ground_state": {"method": "r²SCAN", "program": "dft", "energy_above_hull_meV_per_atom": 5, "magnetic_order": "none"}, "notes_on_the_results": {"notes": ["The free electrons' plasma energy is 3.58 eV (3.8 across c and 3.2 along c). The plasmon is given for light polarised across c, where the crystal conducts best. That polarisation's ε₁ first rises through zero at 0.81 eV, but with an ε₂ of 24 that is too damped to count as a plasmon. That polarisation has no plasmon up to 24 eV.", "Up to 8 eV, the mean ε₂ of the transitions between bands has local peaks of 26 at 1.5 eV and 10 at 4.3 eV. For light polarised across c, the ε₂ of the transitions between bands is already over 1 at 0.3 eV, the lowest energy that is looked at, so no onset is given.", "At 633 nm, depending on the polarisation, it reflects 52% across c and 55% along c, a contrast of 4 points by the unrounded values.", "Between 0.5 and 5 eV, a small sphere of it in water absorbs with its most prominent peak at 3.72 eV, where its cross-section for each volume is 46 μm² per μm³ and ε is −2.2 + 7.4i for the polarisation that absorbs most. By 5 eV that cross-section has risen further, to 57. The sphere's plasmon needs ε₁ near −3.5 and a small ε₂.", "From 3.91 eV to 4.26 eV, ε₁ is negative for one polarisation and positive for another, and that is the widest of several such stretches. But to count as hyperbolic it has to be larger in size than ε₂ in both, and no such range is 0.05 eV wide. Within that stretch it comes nearest at 4.13 eV, where ε is 1.2 + 10i across c and −1.2 + 9.5i along c."]}, "run_times": {"this_property": ["r²SCAN single point with independent-particle optics (12 atoms, 288 k-points, 215 bands, k·p interpolation between the k-points): 3.4 min on 4 vCPUs (AMD EPYC)."]}}